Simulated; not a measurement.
{"formula": "SrCuSb", "space_group": "P6_3/mmc", "property": "Seebeck coefficient against doping and temperature", "of": {"carriers": "holes"}, "method": {"name": "Boltzmann equation at a constant relaxation time, on r²SCAN's bands with spin–orbit coupling and without rVV10", "program": "The DFT code and BoltzTraP2 26.3.1", "known_error": "In our tests on six undoped semimetals at 300 K, it had the wrong sign in four, and missed the measured coefficients by 9 to 177 μV/K. In later tests with the DFT code on ScAs and WSi₂, whose bands overlap by over 1 eV, it had the right signs, and missed their small coefficients by up to 7 μV/K. In our tests on 18 doped crystals with gaps under 1 eV in r²SCAN, it missed 76 measured coefficients by 24 μV/K in the median, and nine in ten by under 100. Our checks add no k-points between the lines that a note describes, so a value can occasionally be off by several times what they show, above all where many bands cross near an edge, as in a supercell."}, "notes": ["Each mass is that of one parabolic band with as many holes and the same conductivity or Seebeck coefficient. Those are of the holes alone, and count the undoped crystal's own among them.", "The values without an axis are for grains of all orientations side by side.", "While one sign of carrier conducts, the coefficient depends on how the relaxation time changes with energy, and not on its length. The second set of values has scattering in proportion to the density of states, which in doped crystals missed measurements by more, nearly always falling short, and sometimes had the wrong sign. Among undoped semimetals it had the measured sign in CoSi, NbP, NbAs, TaAs and ScAs, but on r²SCAN's bands not in Fe₂VAl.", "Doping only moves the Fermi level in the static crystal's bands, which is crude at 10²¹ per cm³. Phonon drag and polarons are left out, and whether the crystal can be so doped or so heated isn't calculated."], "caution": "Some of these results are doubtful; see the notes after them.", "structure": {"cell": {"a": 4.494, "c": 8.806}, "sites": [["Sr", "2a", 0, 0, 0], ["Cu", "2c", "1/3", "2/3", 0.25], ["Sb", "2d", "1/3", "2/3", 0.75]], "relaxed_in": "r²SCAN+rVV10", "starting_structure": "a calculated one from the Materials Project"}, "values": {"net_doping_per_cm3": [1e+18, 1e+19, 1e+20, 1e+21], "seebeck_coefficient_microvolt_per_K": {"300 K": [3, 28, 45, null], "600 K": [9, 23, 78, null], "900 K": [17, 25, 78, null]}, "seebeck_coefficient_with_scattering_by_density_of_states_microvolt_per_K": {"300 K": [47, 37, 7, null], "600 K": [40, 37, 16, null], "900 K": [42, 40, 28, null]}, "seebeck_coefficient_by_axis_microvolt_per_K": {"a": {"300 K": [9, 32, 45, null], "600 K": [16, 29, 79, null], "900 K": [27, 34, 82, null]}, "c": {"300 K": [-58, -11, 43, null], "600 K": [-51, -31, 69, null], "900 K": [-60, -50, 36, null]}}, "conductivity_over_relaxation_time_1e18_per_ohm_m_s": {"300 K": [3.0, 3.2, 12, null], "600 K": [6.2, 6.3, 12, null], "900 K": [11, 11, 14, null]}, "conductivity_over_relaxation_time_by_axis_1e18_per_ohm_m_s": {"a": {"300 K": [4.1, 4.4, 16, null], "600 K": [8.3, 8.5, 16, null], "900 K": [14, 15, 19, null]}, "c": {"300 K": [0.9, 0.9, 3.2, null], "600 K": [2.0, 2.0, 3.2, null], "900 K": [3.5, 3.5, 3.9, null]}}, "undoped_seebeck_coefficient_microvolt_per_K": {"300 K": 0, "600 K": 8, "900 K": 16}, "undoped_seebeck_coefficient_with_scattering_by_density_of_states_microvolt_per_K": {"300 K": 48, "600 K": 41, "900 K": 42}, "undoped_seebeck_coefficient_by_axis_microvolt_per_K": {"a": {"300 K": 7, "600 K": 15, "900 K": 26}, "c": {"300 K": -63, "600 K": -54, "900 K": -61}}, "undoped_conductivity_over_relaxation_time_1e18_per_ohm_m_s": {"300 K": 3.0, "600 K": 6.2, "900 K": 11}, "undoped_conductivity_over_relaxation_time_by_axis_1e18_per_ohm_m_s": {"a": {"300 K": 4.0, "600 K": 8.3, "900 K": 14}, "c": {"300 K": 0.91, "600 K": 2.0, "900 K": 3.5}}, "undoped_carriers_of_each_sign_per_cm3": {"300 K": 1.5e+19, "600 K": 3.7e+19, "900 K": 7.4e+19}, "fermi_level_below_the_valence_band_top_eV": {"300 K": [0.12, 0.13, 0.32, null], "600 K": [0.18, 0.19, 0.31, null], "900 K": [0.24, 0.24, 0.32, null]}, "conductivity_mass_in_electron_masses": {"300 K": [0.17, 0.17, 0.24, null], "600 K": [0.21, 0.21, 0.25, null], "900 K": [0.25, 0.25, 0.27, null]}, "seebeck_mass_in_electron_masses": {"300 K": [0.17, 0.17, 0.32, null], "600 K": [0.23, 0.24, 0.32, null], "900 K": [0.31, 0.31, 0.35, null]}, "highest_power_factor_over_relaxation_time_1e10_W_per_m_K2_s": {"300 K": 2.5, "600 K": 8.9, "900 K": 17}, "doping_at_that_power_factor_per_cm3": {"300 K": 2e+20, "600 K": 2e+20, "900 K": 4e+20}, "seebeck_coefficient_at_that_power_factor_microvolt_per_K": {"300 K": 38, "600 K": 63, "900 K": 73}, "overlap_of_these_bands_eV": 0.06}, "ground_state": {"method": "r²SCAN+rVV10", "program": "dft", "energy_above_hull_meV_per_atom": 0, "magnetic_order": "none"}, "notes_on_the_results": {"notes": ["The undoped crystal's own electrons and holes change the coefficient by 10 μV/K or more up to 10¹⁹ per cm³ at 300 K, up to 10¹⁹ at 600 K and up to 10²⁰ at 900 K, and the second set's often at heavier doping and lower temperature too. Those values hang on the overlap, and on giving electrons and holes the same relaxation time. r²SCAN can close a real gap. HSE06 gives these bands a gap of 0.23 eV.", "The bands have an overlap of 0.06 eV, against a gap of 0.07 eV without spin–orbit coupling. A narrow gap or an overlap can change much with the method, and these results with it.", "Within 0.3 eV of their top, the valence bands have maxima at Γ (one valley) and at Γ (one valley, 0.25 eV lower).", "The sums count the calculated bands' states within 1.2 eV of the band edges, with BoltzTraP2's limit on the Fermi function's argument (fd._FD_XMAX) set to 60. For the second set, our script finds the mean squared velocity at each energy in bins of 0.005 meV, on up to eight randomly shifted k-meshes.", "BoltzTraP2 interpolated the bands from 639 k-points that symmetry leaves distinct, and misses further points near the edges by about 1 meV. The crystal's lattice planes lie up to 8.8 Å apart, so each k-point near a band edge was put on a line of 20 across the zone, at right angles to those planes. As a check, the sums were repeated with lines of half as many, and with a Fourier series that is smoother from one line to the next, and on a coarser mesh of the interpolated bands, each time with other random shifts. That changes the given tables of Seebeck coefficients and conductivities by 3% or less, with a coefficient's size taken as at least 86 μV/K and at most 500.", "The undoped values hang on the overlap, and the coefficient above all on the assumption that electrons and holes have the same relaxation time.", "A null Seebeck coefficient at one doping is where the Fermi level would lie over 0.5 eV beyond the overlap, which wasn't calculated.", "The highest power factor is sought among the dopings of 10¹⁷ to 10²¹ per cm³ that give the coefficient the carriers' own sign, and leave the Fermi level within 0.5 eV of the overlap. At 300, 600 and 900 K its coefficient is under 100 μV/K in size, so the carriers' own conduction of heat would leave a poor thermoelectric.", "The remaining notes are on the crystal's structure and ground state.", "In r²SCAN+rVV10, a gap as narrow as this crystal's is often half the real one, or less."]}, "run_times": {"this_property": ["r²SCAN single point, 2 runs (6 atoms): 6 s (75 k-points) and 8 s (405 k-points) on 4 vCPUs (AMD EPYC).", "r²SCAN single point with band energies, 3 runs (6 atoms, 196 k-points): from 8 s (bands at 12 k-points) to 12 s (bands at 77 k-points) on 4 vCPUs (AMD EPYC), summing to 28 s.", "r²SCAN+SOC single point with band energies, 3 runs (6 atoms, 196 k-points): from 10 s (bands at 36 k-points) to 18 s (bands at 124 k-points) on 16 vCPUs (AMD EPYC), summing to 45 s.", "r²SCAN+SOC single point with band energies, 3 runs (6 atoms, 196 k-points): from 21 s (bands at 9 k-points) to 1.9 min (bands at 201 k-points) on 4 vCPUs, summing to 3.6 min.", "BoltzTraP2, band interpolation and Boltzmann transport, 4 runs (6 atoms, 6 bands): from 39 s to 67 s (both of those: 639 irreducible k-points) on 4 vCPUs (AMD EPYC), summing to 3.8 min.", "BoltzTraP2, band interpolation and search for valleys (6 atoms, 6 bands, 242 irreducible k-points): 16 s on 4 vCPUs (Intel Xeon).", "Together these used 45 vCPU-minutes."]}}